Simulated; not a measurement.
{"formula": "MoI3", "space_group": "P2_1/m", "property": "magnetic ground state among collinear orders", "method": {"name": "r²SCAN+U+rVV10 (U = 2.7 eV on Mo)", "program": "dft", "known_error": "On oxides and halides with a U in our tests, it told rightly whether a magnet has a net moment or is an antiferromagnet in 158 of 184, missed measured ordered moments by 0.3 μB on average, and gave an order to 10 of 11 that really have none. Its competing phases and elements may have used any of our builds. Put on one zero, their energies agreed within 0.13 meV per atom in nine of ten, but about one magnetic run in fifty ended in another state."}, "notes": ["The moments are spins alone, and a site's is that within a sphere whose radius is about 0.4 of its atom's shortest bond. That holds only a third to three quarters of a 4d or 5d ion's spin.", "A label such as Mo1 counts that element's sites, in the structure's order.", "The values with spin–orbit coupling rest on a further run, with no atom moved and the spins started along c. All the others leave it out."], "caution": "Some of these results are doubtful; see the notes after them.", "values": {"magnetic_order": "antiferromagnetic", "kind_of_order_is_decided_in_this_method": true, "net_moment_μB_per_formula_unit": 0.0, "site_moments_μB": {"Mo1": [2.27, -2.27], "Mo2": [2.25, -2.25]}, "with_spin_orbit": {"sizes_of_spin_moments_μB": {"Mo": {"from": 0.01, "to": 2.26}}}, "without_it_on_the_same_k_points": {"sizes_of_spin_moments_μB": {"Mo": {"from": 0.01, "to": 2.27}}}, "list_of_orders": [{"order": "the ground state's order (spins opposed in all of the Mo1–Mo2 pairs at 3.02 Å, all of the Mo1–Mo1 pairs at 5.14 Å, all of the Mo2–Mo2 pairs at 7.15 Å and all at 7.45 Å)", "energy_meV_per_magnetic_atom": -786}, {"order": "spins opposed in all of the Mo1–Mo2 pairs at 3.02 Å, all of the Mo1–Mo1 pairs at 5.14 Å, all of the Mo2–Mo2 pairs at 7.15 Å and none at 7.45 Å", "energy_meV_per_magnetic_atom": -785}, {"order": "spins opposed in all of the Mo1–Mo2 pairs at 3.02 Å, all of the Mo1–Mo1 pairs at 5.14 Å, none of the Mo2–Mo2 pairs at 7.15 Å and none at 7.45 Å", "energy_meV_per_magnetic_atom": -784}, {"order": "spins opposed in all of the Mo1–Mo3 pairs at 2.88 Å, none of the Mo1–Mo2 pairs at 3.02 Å, none of the Mo1–Mo1 pairs at 5.14 Å, none of the Mo2–Mo2 pairs at 7.15 Å and none at 7.45 Å", "energy_meV_per_magnetic_atom": -460}, {"order": "parallel spins (0.2 to 0.5 μB on only 2/3 of the Mo)", "energy_meV_per_magnetic_atom": 0}]}, "structure": {"cell": {"a": 10.535, "b": 18.311, "c": 10.812, "beta": 120.06}, "sites": [["Mo", "4f", 0.0625, 0.1099, 0.4891], ["Mo", "4f", 0.122, 0.0045, 0.7317], ["Mo", "4f", 0.1742, 0.5359, 0.5003], ["I", "2e", 0.1695, 0.25, 0.4615], ["I", "2e", 0.2102, 0.25, 0.0949], ["I", "2e", 0.3938, 0.25, 0.9895], ["I", "2e", 0.587, 0.25, 0.4943], ["I", "4f", 0.0049, 0.6431, 0.2955], ["I", "4f", 0.122, 0.0615, 0.2764], ["I", "4f", 0.2313, 0.6344, 0.7217], ["I", "4f", 0.2784, 0.0093, 0.0339], ["I", "4f", 0.2472, 0.6733, 0.0801], ["I", "4f", 0.3455, 0.0718, 0.7045], ["I", "4f", 0.4334, 0.5899, 0.5084]], "relaxed_in": "r²SCAN+U+rVV10 (U = 2.7 eV on Mo)", "starting_structure": "a calculated one from the Materials Cloud three-dimensional crystals database, as copied in the data set Massive Atomic Diversity"}, "ground_state": {"method": "r²SCAN+U+rVV10", "program": "dft", "energy_above_hull_meV_per_atom": 375}, "notes_on_the_results": {"notes": ["By their coarse meshes of k-points, the list's energies can be several meV off.", "The crystal's relaxation moved far from the starting structure.", "The crystal lies 375 meV per atom above another structure of this formula, one built by analogy with a form of CrI₃, in space group P3_112.", "Spins are opposed in all of the Mo1–Mo2 pairs at 3.04 Å and in all at 3.06 Å.", "This is the lowest state found from 21 collinear starts. The list's distances and energies, per magnetic atom, are from rougher runs with fewer k-points, on one structure close to the final one. With the two compared states relaxed and with the full k-points, this state lies 28 meV per magnetic atom below the state without moments. The list leaves out further states, from −782 up. The atoms that count as magnetic here are 2/3 of the Mo.", "The electrons with a U may settle in several states, and this is the lowest that a search found in this cell.", "A U works against bonds between atoms of Mo or W, and favours moments in their place. In our tests the U stretched the Mo–Mo pairs of four halides 0.6 to 0.7 Å beyond their measured lengths, which r²SCAN alone missed by 0.2 to 0.3. It stretched two other crystals' by 0.2, and left several as they were. In this crystal, atoms of Mo or W have moments, and their polyhedra share edges or faces. Not all such neighbours really bond. But if these do, their moments, their couplings and the gap may be false, and a form with shorter bonds may be more stable.", "The ground state's band edges weren't searched for again with spin–orbit coupling, so its gap with that may be too wide.", "The gap in r²SCAN+U+rVV10 may be too narrow, but a U on Mo or W can also open a gap in a crystal that is really a metal."]}}